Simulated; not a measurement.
{"formula": "Gd2Ge2O7", "space_group": "Fd-3m", "property": "effective masses", "method": {"name": "r²SCAN without spin–orbit coupling or phonons, as the bare bands' conductivity masses, averaged over each edge's carriers at 300 K", "program": "The DFT code and BoltzTraP2 26.3.1", "known_error": "We have no test on magnets, whose masses depend strongly on the functional."}, "notes": ["The distance to the next band is the least at one k-point, among the states within 0.1 eV of the edge.", "Spin–orbit coupling on its heavy atoms can change the masses markedly.", "The moments are held in their order, which a real crystal may have lost at 300 K. Another order, even of nearly the same energy, can halve or double a heavy mass.", "Coordinates of k are in the reciprocal axes of the conventional cell.", "The remaining notes are on the crystal's structure and ground state.", "The gap in r²SCAN is typically 20 to 30% too narrow, by our tests.", "r²SCAN can choose the wrong magnetic order, or give one to a crystal that really has none."], "caution": "The crystal's structure or ground state is in some doubt; see the notes after the results.", "values": {"electron_mass_mₑ": 0.34, "electron_density_of_states_mass_mₑ": 0.33, "effective_density_of_conduction_states_at_300_K_per_cm3": 4.8e+18, "conduction_bottom_at": "Γ", "distance_to_the_next_conduction_band_of_its_spin_eV": 1.13, "hole_mass_mₑ": 1.8, "hole_density_of_states_mass_mₑ": 2.9, "effective_density_of_valence_states_at_300_K_per_cm3": 1.2e+20, "valence_top_at": "near k = (0.66, 0.66, 0)", "distance_to_the_next_valence_band_of_its_spin_eV": 0.16}, "structure": {"origin_choice": 2, "cell": {"a": 10.005}, "sites": [["Gd", "16c", 0, 0, 0], ["Ge", "16d", 0.5, 0.5, 0.5], ["O", "8a", 0.125, 0.125, 0.125], ["O", "48f", 0.4252, 0.125, 0.125]], "relaxed_in": "r²SCAN", "starting_structure": "a guess, made by putting other elements into another crystal's structure, and relaxing or resizing it with learned potentials"}, "ground_state": {"method": "r²SCAN", "program": "dft", "energy_above_hull_meV_per_atom": 10, "magnetic_order": "antiferromagnetic"}, "notes_on_the_results": {"notes": ["The remaining notes are on the crystal's structure and ground state.", "The crystal lies 10 meV per atom above another structure of this formula, one from OQMD in space group P4_12_12."]}, "run_times": {"this_property": ["r²SCAN single point with band energies, 7 runs (22 atoms, 6×6×6 k-mesh, spin-polarised): from 12 s (bands at 1 k-point) to 71 s (bands at 256 k-points) on 16 vCPUs (AMD EPYC), summing to 4.9 min.", "BoltzTraP2, band interpolation and Boltzmann transport (22 atoms, 8 bands, 612 irreducible k-points): 16 s on 4 vCPUs (AMD EPYC).", "Together these used 80 vCPU-minutes."]}}